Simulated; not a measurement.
{"material": "ZrO2 with Gd on 12.5% of the cation sites and compensating vacancies on 3.12% of the O sites, as a (111) film at +2% biaxial strain", "wanted": "its permittivity, stiffness and piezoelectric constants", "series": ["ZrO2 with 2n Gd on cation sites and n anion vacancies, in a cell of 32 formula units, as a (111) film at +2% strain: the number n changes", "Fluorite oxides with 4 Gd on cation sites and 2 anion vacancies, in a cell of 32 formula units, as a (111) film at +2% strain: the host changes", "ZrO2 with 4 X on cation sites and 2 anion vacancies, in a cell of 32 formula units, as a (111) film at +2% strain: the element X changes", "ZrO2 with 4 Gd on cation sites and 2 anion vacancies, in a cell of 32 formula units, as a (111) film: the strain changes"], "method": "Plane-wave PAW DFT in our DFT code, at 0 K, in a neutral periodic cell of 32 formula units, Zr28Gd4O62, with a smooth cutoff centred at 570 eV (510 in HSE06). Structures were searched with the learned potential PET-MAD, and relaxed on the forces of r²SCAN+rVV10. The cations are in one fixed quasi-random arrangement. Vacancies and guest anions are on the lowest sites that a search of each stress-free phase found. The search for the tetragonal phase leans against forms in which Hf and Zr lose their eighth bond, so such a form can lie lower. The film is a bulk cell with no surfaces, whose plane is held at this strain from the same composition's stress-free polar phase (positive is tensile). It can stretch and shear out of that plane. The other phases are clamped to that plane, each in the lowest of the orientations that fit it best. One that wasn't found may last in an orientation that fits less well. The 4f shell of Gd is held in the core. Values in r²SCAN, PBEsol and LDA are each relaxed again in that functional, on its own lattice. Gaps are between the last filled and the first empty level on four k-points that include Γ, after a search for lower electronic states, and HSE06's are on the r²SCAN+rVV10 structures. Optical permittivities and Born charges are by perturbation theory, on k-points that our DFT code refines. The ions' harmonic response, the stiffness and the Berry phases are by finite differences on the k-point (¼, ¼, ¼).", "definitions": "Permittivities are relative and at fixed strain, stiffnesses are at fixed field, and piezoelectric constants are the proper ones. All are those of one domain, with no part from moving walls, hopping defects or a change of phase. Axes 1, 2 and 3 are x, y and z, which lie along or near each cell's a, b and c. In the polar phase a is the long axis, and c points along the polarisation as counted from the fluorite structure. The tetragonal phase has a cell like the fluorite's, and its fourfold axis is that of its largest shift, which is usually a. d33f is along the normal of the film, with the plane across it clamped. A mean is a third of the trace. Stiffnesses are the slopes of the stress in the strained state, and C13 is that of σ3. The effective polar frequency is that at which one vibration with all the Born charges' strength would give the ions' part of the permittivity. The shifts are means along axis 3, for a field or a strain along it, and linearity is tested only there. Coordinations are Hoppe's effective ones.", "known_errors": ["Mean errors of r²SCAN+rVV10 against measurements at room temperature, with marks that were set beforehand: monoclinic and polar fluorites' static permittivity, 17% on 4 values (mark 25%); bulk yttria-stabilised zirconia's static permittivity, 21% on 4 values (mark 20%) and 44% on 1 change with doping, which misses; doped tetragonal and cubic films' static permittivity, 41% on 6 values (mark 25%), which misses; yttria-stabilised zirconia's optical permittivity, 9% on 1 value (mark 10%).", "For HfO2 and its alloys alone, the sizes were off by these amounts: static permittivity −31 to +145% (8 values).", "For ZrO2 and its alloys alone, the sizes were off by these amounts: static permittivity −11 to +27% (6 values); optical permittivity +9% (1 value).", "Laboratories differ by up to about half on these permittivities. Stiffnesses, piezoelectric constants, strained films and uncompensated vacancies weren't checked against measurements.", "Against denser k-meshes, in one or two doped cells, the semilocal permittivities, stiffnesses and e33 moved by 0.2% at most, and the shears' e by under 2%, but the one k-point splits tetragonal HfO2's two equal principal values by up to 6%.", "In 16 polar cells VASP, along our DFT code's patterns of shifts, differed on average by 2.9% in the ions' part of ε33, 3.7% in e33 and 0.6% in C33.", "In 3 doped hafnias, the standard deviation between two or three quasi-random arrangements was 0 to 2% in the monoclinic phase's mean static permittivity, 1 to 5% in the polar one's, 18 to 39% in the tetragonal one's and 7 to 43% in e33.", "In 5 doped zirconias, the standard deviation between two or three quasi-random arrangements was 0 to 1% in the monoclinic phase's mean static permittivity, 1 to 10% in the polar one's, 2 to 7% in the tetragonal one's and 3 to 32% in e33."], "doubts": ["Some of these results are doubtful; see the notes after them."], "phases": {"polar orthorhombic (Pca2₁)": {"mean_static_permittivity": {"r²SCAN+rVV10": 35.7, "r²SCAN": 35.2, "PBEsol": 34.6}, "static_permittivity_normal_to_the_film": {"r²SCAN+rVV10": 33.7, "r²SCAN": 32.2, "PBEsol": 31.7}, "static_permittivity_11_22_33": {"r²SCAN+rVV10": [22.4, 30.8, 54.0], "r²SCAN": [22.9, 32.5, 50.3], "PBEsol": [23.8, 32.7, 47.3]}, "mean_optical_permittivity": {"r²SCAN+rVV10": 4.87, "r²SCAN": 4.84, "PBEsol": 5.3}, "e33_C_per_m2": {"r²SCAN+rVV10": -0.32, "r²SCAN": -0.94, "PBEsol": -0.7}, "e31_C_per_m2": {"r²SCAN+rVV10": -0.3, "r²SCAN": -2.08, "PBEsol": -0.84}, "e32_C_per_m2": {"r²SCAN+rVV10": -1.59, "r²SCAN": -2.19, "PBEsol": -1.47}, "e15_C_per_m2": {"r²SCAN+rVV10": 0.04, "r²SCAN": -0.15, "PBEsol": -0.02}, "e24_C_per_m2": {"r²SCAN+rVV10": 0.99, "r²SCAN": 0.95, "PBEsol": 0.96}, "d33f_pm_per_V": {"r²SCAN+rVV10": 9.76, "r²SCAN": 6.42, "PBEsol": 6.29}, "C11_C22_C33_GPa": {"r²SCAN+rVV10": [265, 340, 356], "r²SCAN": [234, 322, 342], "PBEsol": [261, 326, 341]}, "C23_C13_C12_GPa": {"r²SCAN+rVV10": [117, 81, 102], "r²SCAN": [104, 63, 78], "PBEsol": [112, 82, 98]}, "C44_C55_C66_GPa": {"r²SCAN+rVV10": [52, 37, 71], "r²SCAN": [54, 23, 66], "PBEsol": [52, 38, 70]}, "gap_eV": {"r²SCAN+rVV10": 3.97, "r²SCAN": 4.03, "PBEsol": 3.54, "HSE06": 5.06}, "lattice_constants_A": {"r²SCAN+rVV10": [5.328, 5.157, 5.196], "r²SCAN": [5.346, 5.169, 5.208], "PBEsol": [5.313, 5.145, 5.182]}, "no_value": {"LDA": "It relaxed to a structure nearer to the tetragonal phase. It ended 0.23 Å rms from the pure tetragonal phase, with 0 atoms over 0.7 Å from its sites, and 14% of the way to the antipolar phase."}, "what_explains_them_in_r²SCAN+rVV10": {"angles_deg": [91.4, 91.6, 91.4], "volume_per_cation_site_A3": 35.65, "density_g_per_cm3": 6.077, "by_element": {"Gd": {"coordination": 7.0, "bond_A": 2.348, "bader_charge_e": 2.22, "mean_born_charge_e": 4.04, "shift_against_O_pm_per_MV_per_cm": 8.19, "shift_against_O_pm_per_percent_of_strain": -0.69}, "Zr": {"coordination": 6.3, "bond_A": 2.142, "bader_charge_e": 2.68, "mean_born_charge_e": 5.3, "shift_against_O_pm_per_MV_per_cm": 11.94, "shift_against_O_pm_per_percent_of_strain": -0.35}, "O": {"coordination": 3.2, "bond_A": 2.158, "bader_charge_e": -1.35, "mean_born_charge_e": -2.66}}, "mean_stress_in_the_plane_GPa": 5.5, "anions'_mean_polar_shift_A": 0.207, "vacancies'_and_guest_anions'_sites": [{"what": "anion vacancy", "bonded_sites": ["Zr", "Zr", "Zr"], "nearest_dopant_A": 3.5, "nearest_vacancy_A": 7.1}, {"what": "anion vacancy", "bonded_sites": ["Zr", "Zr", "Zr"], "nearest_dopant_A": 4.5, "nearest_vacancy_A": 7.1}], "effective_polar_frequency_per_cm": 233, "ions'_part_of_the_permittivity_33": {"linear": 49.1, "between fields of ±1 MV/cm": 224.7}, "with_the_ions_clamped": {"e33_C_per_m2": 0.49, "C33_GPa": 399}, "ions'_part_of_e33_C_per_m2": {"linear": -0.82, "between strains of ±0.5%": -0.82}}}, "tetragonal (P4₂/nmc)": {"orientation": "It has its fourfold axis at about 55° to the film's normal.", "mean_static_permittivity": {"r²SCAN+rVV10": 36.1, "r²SCAN": 34.1, "PBEsol": 41.0, "LDA": 35.7}, "static_permittivity_normal_to_the_film": {"r²SCAN+rVV10": 26.0, "r²SCAN": 26.5, "PBEsol": 27.2, "LDA": 25.9}, "static_permittivity's_principal_values": {"r²SCAN+rVV10": [24.4, 32.3, 51.6], "r²SCAN": [24.1, 32.7, 45.5], "PBEsol": [25.6, 33.9, 63.6], "LDA": [25.4, 35.6, 46.1]}, "mean_optical_permittivity": {"r²SCAN+rVV10": 4.92, "r²SCAN": 4.88, "PBEsol": 5.36, "LDA": 5.37}, "gap_eV": {"r²SCAN+rVV10": 4.36, "r²SCAN": 4.38, "PBEsol": 3.85, "LDA": 3.85, "HSE06": 5.48}, "lattice_constants_A": {"r²SCAN+rVV10": [5.192, 5.178, 5.224], "r²SCAN": [5.2, 5.191, 5.249], "PBEsol": [5.175, 5.164, 5.21], "LDA": [5.137, 5.129, 5.153]}, "share_of_Hf_and_Zr_with_eight_bonds_of_those_that_vacancies_allow": {"r²SCAN+rVV10": 0.43, "r²SCAN": 0.38, "PBEsol": 0.43, "LDA": 0.57}, "what_explains_them_in_r²SCAN+rVV10": {"angles_deg": [90.9, 92.8, 92.7], "volume_per_cation_site_A3": 35.02, "density_g_per_cm3": 6.186, "by_element": {"Gd": {"coordination": 7.6, "bond_A": 2.376, "bader_charge_e": 2.23, "mean_born_charge_e": 4.03, "shift_against_O_pm_per_MV_per_cm": 0.69}, "Zr": {"coordination": 6.5, "bond_A": 2.153, "bader_charge_e": 2.69, "mean_born_charge_e": 5.34, "shift_against_O_pm_per_MV_per_cm": 0.98}, "O": {"coordination": 3.4, "bond_A": 2.173, "bader_charge_e": -1.36, "mean_born_charge_e": -2.67}}, "mean_stress_in_the_plane_GPa": 5.1, "anions'_mean_tetragonal_shift_along_a_b_c_A": [0.07, 0.09, 0.19], "vacancies'_and_guest_anions'_sites": [{"what": "anion vacancy", "bonded_sites": ["Zr", "Zr", "Zr", "Zr"], "nearest_dopant_A": 4.2, "nearest_vacancy_A": 6.5}, {"what": "anion vacancy", "bonded_sites": ["Zr", "Zr", "Zr", "Zr"], "nearest_dopant_A": 4.1, "nearest_vacancy_A": 6.5}], "effective_polar_frequency_per_cm": 233, "ions'_part_of_the_permittivity_33": {"linear": 22.7, "between fields of ±1 MV/cm": 22.9}}}, "monoclinic (P2₁/c)": {"orientation": "It has its long axis (when stress-free) at about 55° to the film's normal, its twofold axis at about 55° to the film's normal and the normal within its obtuse angle.", "mean_static_permittivity": {"r²SCAN+rVV10": 20.8, "r²SCAN": 21.2, "PBEsol": 21.6, "LDA": 20.3}, "static_permittivity_normal_to_the_film": {"r²SCAN+rVV10": 21.1, "r²SCAN": 21.5, "PBEsol": 21.8, "LDA": 20.5}, "static_permittivity's_principal_values": {"r²SCAN+rVV10": [18.2, 21.3, 22.8], "r²SCAN": [18.2, 21.9, 23.5], "PBEsol": [18.6, 22.4, 23.9], "LDA": [17.9, 20.9, 22.2]}, "mean_optical_permittivity": {"r²SCAN+rVV10": 4.86, "r²SCAN": 4.83, "PBEsol": 5.28, "LDA": 5.28}, "gap_eV": {"r²SCAN+rVV10": 4.01, "r²SCAN": 4.08, "PBEsol": 3.58, "LDA": 3.51, "HSE06": 5.11}, "lattice_constants_A": {"r²SCAN+rVV10": [5.18, 5.367, 5.052], "r²SCAN": [5.204, 5.375, 5.064], "PBEsol": [5.168, 5.357, 5.036], "LDA": [5.113, 5.322, 4.999]}, "what_explains_them_in_r²SCAN+rVV10": {"angles_deg": [90.6, 95.0, 90.7], "volume_per_cation_site_A3": 34.97, "density_g_per_cm3": 6.195, "by_element": {"Gd": {"coordination": 6.7, "bond_A": 2.316, "bader_charge_e": 2.2, "mean_born_charge_e": 4.03, "shift_against_O_pm_per_MV_per_cm": 0.68}, "Zr": {"coordination": 6.5, "bond_A": 2.135, "bader_charge_e": 2.67, "mean_born_charge_e": 5.25, "shift_against_O_pm_per_MV_per_cm": 0.65}, "O": {"coordination": 3.3, "bond_A": 2.146, "bader_charge_e": -1.35, "mean_born_charge_e": -2.63}}, "mean_stress_in_the_plane_GPa": -1.2, "vacancies'_and_guest_anions'_sites": [{"what": "anion vacancy", "bonded_sites": ["Gd", "Zr", "Zr"], "nearest_dopant_A": 2.1, "nearest_vacancy_A": 5.5}, {"what": "anion vacancy", "bonded_sites": ["Zr", "Zr", "Zr"], "nearest_dopant_A": 3.5, "nearest_vacancy_A": 5.5}], "effective_polar_frequency_per_cm": 327, "ions'_part_of_the_permittivity_33": {"linear": 17.0, "between fields of ±1 MV/cm": 17.0}}}}, "changes": {"from": "ZrO2 with Gd on 12.5% of the cation sites and compensating vacancies on 3.12% of the O sites, as a (111) film at 0% biaxial strain", "the polar phase's static permittivity normal to the film": {"r²SCAN+rVV10": 8.4, "r²SCAN": 6.5, "PBEsol": 5.3, "methods_agree_on_the_sign": "yes"}, "the polar phase's e33, in C/m²": {"r²SCAN+rVV10": 0.66, "r²SCAN": -0.14, "PBEsol": 0.21, "methods_agree_on_the_sign": "no"}, "the polar phase's d33 with its plane clamped, in pm/V": {"r²SCAN+rVV10": 10.18, "r²SCAN": 6.96, "PBEsol": 6.59, "methods_agree_on_the_sign": "yes"}, "the tetragonal phase's static permittivity normal to the film, with its fourfold axis at about 55° to the film's normal": {"r²SCAN+rVV10": -3.6, "r²SCAN": -4.0, "PBEsol": -4.4, "LDA": -4.0, "methods_agree_on_the_sign": "yes", "note": "In at least one method the other case's tetragonal cell is far from its pure phase."}}, "r²SCAN+rVV10_structure_of_the_polar_phase": {"cell_A": [[10.655, -0.113, -0.149], [-0.144, 10.312, -0.149], [-0.144, -0.113, 10.39]], "fractional_positions": {"Gd": "0.9966 0.9948 0.9911; 0.7600 0.4911 0.7414; 0.4967 0.4881 0.4960; 0.5065 0.2503 0.2428", "Zr": "0.9812 0.9945 0.5001; 0.9915 0.7622 0.7409; 0.0110 0.7581 0.2452; 0.9851 0.4948 0.0015; 0.9894 0.4955 0.4954; 0.0148 0.2618 0.7470; 0.0141 0.2615 0.2472; 0.7617 0.0003 0.7491; 0.7709 0.9981 0.2448; 0.7368 0.7611 0.0033; 0.7298 0.7615 0.4974; 0.7652 0.4945 0.2483; 0.7394 0.2620 0.9999; 0.7549 0.2564 0.4801; 0.4888 0.9923 0.0052; 0.4697 0.9669 0.4995; 0.5162 0.7564 0.7592; 0.5127 0.7495 0.2453; 0.4839 0.4955 0.0025; 0.5077 0.2562 0.7648; 0.2661 0.9910 0.7553; 0.2649 0.9989 0.2607; 0.2450 0.7673 0.0198; 0.2267 0.7522 0.5112; 0.2756 0.4752 0.7395; 0.2628 0.4969 0.2560; 0.2360 0.2624 0.0097; 0.2383 0.2526 0.5000", "O": "0.8531 0.8590 0.8658; 0.8759 0.8639 0.6188; 0.8539 0.8676 0.3730; 0.8872 0.8591 0.1265; 0.9441 0.6005 0.8320; 0.8291 0.6032 0.5628; 0.9322 0.5998 0.3250; 0.8256 0.6001 0.0748; 0.8721 0.3535 0.8754; 0.8981 0.3608 0.6147; 0.8709 0.3657 0.3673; 0.8876 0.3663 0.1247; 0.9283 0.0987 0.8094; 0.8110 0.0957 0.5755; 0.9262 0.1098 0.3402; 0.8272 0.1094 0.0877; 0.6096 0.8961 0.8791; 0.6223 0.9091 0.6264; 0.5978 0.8756 0.3807; 0.6389 0.8946 0.1276; 0.6662 0.6589 0.8422; 0.5866 0.6606 0.6001; 0.6784 0.6530 0.3288; 0.5741 0.6578 0.0801; 0.6043 0.3934 0.8728; 0.6301 0.3263 0.6148; 0.6357 0.3901 0.3676; 0.6400 0.3990 0.1137; 0.6761 0.1581 0.8212; 0.6731 0.1352 0.3405; 0.5824 0.1542 0.0620; 0.3595 0.8643 0.8857; 0.3756 0.8520 0.6340; 0.3489 0.8547 0.3842; 0.3904 0.8687 0.1355; 0.4049 0.6058 0.8399; 0.3179 0.5981 0.5883; 0.4266 0.5984 0.3232; 0.3251 0.6084 0.0873; 0.3658 0.3536 0.8751; 0.3841 0.3545 0.6338; 0.3515 0.3596 0.3749; 0.3796 0.3761 0.1190; 0.4282 0.0933 0.8388; 0.3410 0.1007 0.5983; 0.4194 0.0901 0.3583; 0.3333 0.1108 0.1016; 0.1209 0.8433 0.8692; 0.1281 0.8964 0.6257; 0.1019 0.8898 0.3770; 0.1465 0.8924 0.1317; 0.0772 0.6487 0.5999; 0.1744 0.6519 0.3398; 0.0789 0.6586 0.0770; 0.1232 0.3998 0.8698; 0.1411 0.3865 0.6185; 0.1125 0.3907 0.3732; 0.1353 0.4023 0.1229; 0.1742 0.1405 0.8453; 0.0769 0.1526 0.5821; 0.1740 0.1511 0.3366; 0.0844 0.1676 0.0902"}}, "notes_on_the_results": {"doubts": ["In every method the polar cell lies 26 to 29% of the way from the pure phase to the tetragonal phase, so its piezoelectric constants can be far from an undistorted one's.", "Of two searches for the stress-free polar phase, before any neutral vacancy was added, the less distorted cell was kept, which lay 16% of the way to another phase or variant. The other, at 45%, was 22 meV per formula unit lower in r²SCAN+rVV10.", "The polar phase's ions don't respond linearly to fields of ±1 MV/cm in r²SCAN+rVV10, so its linear values may hold only for much smaller ones.", "The methods disagree widely on the polar phase's e33, in C/m²: from -0.94 to -0.32.", "In every method the tetragonal cell has distorted with the cell's own period, and only 38 to 57% of the Hf and Zr that could have eight bonds keep them. That can halve its permittivity."]}, "run_times": ["one phase's search with PET-MAD, and its r²SCAN+rVV10 relaxations in our DFT code, 6 runs (94 atoms): 1,242 to 6,191 s each on 4 vCPUs (AMD EPYC).", "one phase's r²SCAN+rVV10 relaxations in our DFT code as a clamped film, with starts and steps from PET-MAD, 2 runs (94 atoms): 312 to 537 s each on 4 vCPUs (AMD EPYC).", "one phase's r²SCAN+rVV10 relaxations in our DFT code as a clamped film, with starts and steps from PET-MAD (94 atoms): 364 s on 8 vCPUs (AMD EPYC).", "r²SCAN+rVV10 relaxations and responses to fields and strains, for 3 phases, in our DFT code (94 atoms): 3,411 s on 16 vCPUs (AMD EPYC).", "the phases relaxed again in r²SCAN, in our DFT code, with steps from PET-MAD (94 atoms): 399 s on 8 vCPUs (Intel Xeon).", "r²SCAN relaxations and responses to fields and strains, for 3 phases, in our DFT code (94 atoms): 1,472 s on 16 vCPUs (AMD EPYC).", "the phases relaxed again in PBEsol, in our DFT code, with steps from PET-MAD (94 atoms): 206 s on 8 vCPUs (AMD EPYC).", "PBEsol relaxations and responses to fields and strains, for 3 phases, in our DFT code (94 atoms): 1,461 s on 16 vCPUs (AMD EPYC).", "the phases relaxed again in LDA, in our DFT code, with steps from PET-MAD (94 atoms): 555 s on 8 vCPUs (Intel Xeon).", "LDA relaxations and responses to fields and strains, for 2 phases, in our DFT code (94 atoms): 668 s on 16 vCPUs (Intel Xeon).", "HSE06 single points in our DFT code, with a search for lower electronic states (94 atoms): 26 s on one H100."]}